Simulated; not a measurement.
{"title": "Electromigration: the electrons' wind on dissolved Zn as it jumps into a vacancy of Rh", "method": "Plane-wave PAW DFT, at 570 eV with a Fermi–Dirac smearing of 0.1 eV and no spin–orbit coupling, in a cell of 64 sites at the cold lattice. r²SCAN relaxed this named jump's ends, from shaken starts, and its path, by a nudged elastic band of five images, and searched its start and top for lower electronic states. Other routes through the crystal weren't searched here. On a spline through that band, and with no further relaxation, 9 images (half of them by symmetry) gave self-consistent Hamiltonians on 5×5×5 k-points, which the program projected on s, p and d orbitals on 2×2×2. The highest energy is that of a parabola through the top three. The wind is from our own script, and not from that program. It sets each Hamiltonian into the infinite crystal, solves for the scattered waves at the Fermi level (broadened by 0.06 eV) to all orders, fills them as a current would with one relaxation time for all, and sums their work on the atom and its yielding neighbours. Between images it interpolates the Hamiltonians by a cubic, and takes more points of that wherever the force peaks. PBEsol, RPBE and LAK take the same path, scaled to each one's own volume of the crystal, and start from the same spin state. This is a jump in the bulk, whereas atoms in a thin line mostly move along its boundaries and faces. LAK's energies aren't given.", "our tests": "From cells of 64 sites to ones of 108 or 125, r²SCAN's K changed by 1 to 11% for the own atoms of Al, Cu and Mo, by 9 µΩ·cm (over half of a value near zero) for Rh's, and by 40% for Ni in NiAl. From about 100 sites to twice as many, it changed by 7% for that jump and by 4% for one of Al in CuAl2. Twice as many images changed it by 2% or less for Mn in Cu and Nb in Al3Nb, by 3 and 12 µΩ·cm (17% and nearly all, of values near zero) for Ir in IrAl and Rh in RhSi, and by 6 to 48% for Co in Cu, Rh, Ir, W and Co2Si, whose electronic state seems to switch on the way. A band of 11 images changed it by at most 5% in five crooked jumps, and twice the broadening raised Mo's by 11%. On unrelaxed jumps in PBEsol, a rough second route through the program's own linear response gave the force at the top within about 15% in Cu and Al and 35% in Mo. The single relaxation time is untested, and matters most where electrons and holes nearly cancel.", "lab check": "This method missed its lab check. Against 14 firmly measured effective charges times resistivities, nearly all in noble or simple metals, the main method had the wrong sign in 1 (sodium, whose cold cell distorted), and erred by a factor of 1.7 on average, with a wrong sign counted as tenfold. Against 14 less certain ones it had the wrong sign in 4, and the factor was 3.3. In transition metals its sign was wrong in 3 of 4. Most measurements include the direct force, and laboratories differ severalfold. We found none for Ru, Mo, Rh, Ir, W or a compound.", "host": {"formula": "Rh", "structure": "fcc", "space group": "Fm-3m (225)", "a, b and c in r²SCAN, Å": [3.802, 3.802, 3.802]}, "jump": {"sites": "from the Rh site to another", "length, Å": 2.69, "in units of a, b and c": [0.0, 0.5, 0.5]}, "result": {"about": "K is the current's work over the whole jump, divided by the jump's length, the charge e and the current density. It's negative where the atom is pushed along the electrons' flow, towards the anode, and K over the metal's resistivity is the wind's part of this jump's effective charge Z*. The field's direct force isn't in it. An element's measured Z* combines all the jumps that carry it through the crystal, and a solute's also has the flow of vacancies around it.", "the wind's coefficient K, in µΩ·cm, for a current along the jump": {"r²SCAN": 30, "PBEsol": 31, "RPBE": 31, "LAK": 29}, "K with the Fermi level 0.05 eV lower and higher, in r²SCAN": [32, 29], "direction": "As calculated, with the current along the jump, the wind pushes it against the electrons' flow in each method, and their range is 7% of their mean. K's real sign may be the opposite, since this method often had the wrong sign against the few, uncertain measurements in transition metals.", "the size of its mean force at 10 MA/cm², in r²SCAN, eV/µm": 0.03, "the highest energy over the start, with no current, eV": {"r²SCAN": 0.65, "PBEsol": 0.7, "RPBE": 0.6}, "rates": {"about": "The common logarithm of (kT/h) exp(−E/kT), per second, for this jump once the vacancy is there, with the highest energy as E. The prefactor is assumed, so it may be a power of ten or two off. In our tests, larger cells changed such barriers by up to 7%, or by up to about 2.5 powers of ten at 105 °C.", "105 °C": {"r²SCAN": 4.2, "PBEsol": 3.6, "RPBE": 4.9}, "400 °C": {"r²SCAN": 8.3, "PBEsol": 7.9, "RPBE": 8.7}}}, "along the path, in r²SCAN": {"the atom's progress along the jump at each image, Å": [0.08, 0.38, 0.7, 1.02, 1.34, 1.67, 1.99, 2.31, 2.61], "energy at each image, eV": [0.0, 0.12, 0.36, 0.57, 0.65, 0.57, 0.36, 0.12, 0.0], "K in each stretch between images, µΩ·cm": [69, 43, 17, 4, 4, 17, 43, 69], "its nearest atoms in r²SCAN, Å": {"at the start": ["4 Rh at 2.67", "2 Rh at 2.68", "4 Rh at 2.73", "1 Rh at 2.76"], "at the top": ["4 Rh at 2.45"]}, "the whole defect's resistivity, µΩ·cm per at.%": {"by our script, with Ziman's formula, along the jump": {"at the start": 4.8, "at the middle image": 4.85}, "at the start, as a mean over directions": {"by that formula": 5.51, "by the program's own solver, in r²SCAN": 5.47}}}, "series": ["The electrons' wind on dissolved Zn in conductors for wiring", "The electrons' wind on atoms that jump 2.69 Å into a vacancy of Rh"], "structures, in r²SCAN": {"crystal": {"primitive vectors, Å": [[0.0, 1.9011, 1.9011], [1.9011, 0.0, 1.9011], [1.9011, 1.9011, 0.0]], "atoms, Å": ["Rh 0 0 0"], "supercell, in primitive vectors": [[4, 0, 0], [0, 4, 0], [0, 0, 4]]}, "the jump's two sites, Å": [[0.0, 0.0, 0.0], [0.0, 1.9011, 1.9011]], "the atom and its nearest at the start, from its first site": ["Zn 0 0.058 0.058", "Rh 1.918 1.91 0.01", "Rh 1.918 0.01 1.91", "Rh -1.917 0.011 1.91", "Rh -1.918 1.911 0.011", "Rh 0 -1.883 1.908", "Rh 0 1.908 -1.883", "Rh -1.902 0 -1.9", "Rh 1.902 -0.001 -1.901", "Rh -1.902 -1.901 0", "Rh 1.903 -1.902 -0.001", "Rh 0 -1.894 -1.893", "Rh 0 0.017 3.777", "Rh 0 3.777 0.017", "Rh -3.794 0 0", "Rh 3.794 0 -0.001", "Rh 0 -3.79 0", "Rh 0 -0.001 -3.789"], "the atom and its nearest at the top, from its first site": ["Zn 0 0.951 0.951", "Rh 2.02 1.927 -0.027", "Rh 2.02 -0.027 1.927", "Rh -2.02 -0.026 1.928", "Rh -2.02 1.928 -0.026", "Rh 0 -1.851 1.882", "Rh 0 1.883 -1.852", "Rh 0 0.018 3.753", "Rh 0 3.752 0.019", "Rh -1.884 0 -1.871", "Rh 1.884 1.901 3.772", "Rh -1.885 -1.871 0", "Rh 1.884 3.773 1.901", "Rh -1.885 1.901 3.772", "Rh 1.885 0 -1.871", "Rh -1.885 3.773 1.901", "Rh 1.885 -1.872 0", "Rh 0 3.771 3.771", "Rh 0 -1.87 -1.87"]}, "run_times": ["r²SCAN relaxation of the perfect crystal (1 atoms): 4 s on 8 vCPUs (AMD EPYC).", "r²SCAN relaxations and nudged elastic band in the DFT code (63 atoms): 1,990 s on 16 vCPUs (AMD EPYC).", "r²SCAN single points along a jump, with their models in local orbitals, in the DFT code (63 atoms): 1,133 s on 16 vCPUs (Intel Xeon 6975P-C).", "PBEsol stresses of the perfect crystal, for its volume, in the DFT code (1 atoms): 6 s on 8 vCPUs (AMD EPYC).", "PBEsol single points along a jump, with their models in local orbitals, in the DFT code (63 atoms): 1,025 s on 16 vCPUs (Intel Xeon).", "RPBE stresses of the perfect crystal, for its volume, in the DFT code (1 atoms): 6 s on 8 vCPUs (AMD EPYC).", "RPBE single points along a jump, with their models in local orbitals, in the DFT code (63 atoms): 1,340 s on 16 vCPUs (Intel Xeon).", "LAK stresses of the perfect crystal, for its volume, in the DFT code (1 atoms): 7 s on 8 vCPUs (AMD EPYC).", "LAK single points along a jump, with their models in local orbitals, in the DFT code (63 atoms): 692 s on 16 vCPUs (AMD EPYC).", "r²SCAN residual resistivity in the DFT code (63 atoms): 110 s on 16 vCPUs (AMD EPYC)."]}